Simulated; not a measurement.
{"formula": "NaTlAg2Te2", "space_group": "P-3m1", "property": "band gap", "method": {"name": "HSE06, without phonons or spin–orbit coupling, but for the values that name the coupling", "program": "dft", "known_error": "In our tests on 56 compounds of Tl, Pb or Bi, HSE06 without spin–orbit coupling missed the measured gap by 0.5 eV on average, and was usually too wide."}, "notes": ["The change that spin–orbit coupling makes to the gap is from HSE06 made self-consistent with it.", "In our tests on 16 gaps under 4 eV, HSE06 with the coupling was 0.2 eV narrower than measured on average, and it can be 1 eV narrower in an ionic crystal.", "The remaining notes are on the crystal's structure and ground state.", "The ground state's two gaps alone don't show whether spin–orbit coupling has inverted the bands."], "structure": {"cell": {"a": 4.767, "c": 8.337}, "sites": [["Na", "1a", 0, 0, 0], ["Tl", "1b", 0, 0, 0.5], ["Ag", "2d", "1/3", "2/3", 0.2318], ["Te", "2d", "1/3", "2/3", 0.7703]], "relaxed_in": "r²SCAN+rVV10", "starting_structure": "a calculated one from the Alexandria database"}, "values": {"band_gap_eV": 1.05, "gap_type": "indirect, but nearly direct", "valence_top_at": "Γ", "conduction_bottom_at": "A", "least_direct_gap_eV": 1.07, "least_direct_gap_at": "A", "band_gap_with_spin_orbit_eV": 0.77, "gap_type_with_spin_orbit": "direct, or nearly so", "least_direct_gap_with_spin_orbit_eV": 0.77}, "ground_state": {"method": "r²SCAN+rVV10", "program": "dft", "energy_above_hull_meV_per_atom": 32, "band_gap_eV": 0.67, "band_gap_with_spin_orbit_eV": 0.45, "magnetic_order": "none"}, "run_times": {"this_property": ["HSE06 single point, 2 runs (6 atoms, 144 k-points): 7 s each on 16 vCPUs (AMD EPYC).", "HSE06+SOC single point (6 atoms, 144 k-points): 60 s on 16 vCPUs (AMD EPYC).", "Together these used 20 vCPU-minutes."]}}